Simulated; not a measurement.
{"formula": "Li4P2O8·4H2O", "space_group": "P2_1/c", "property": "band gap", "method": {"name": "HSE06, without phonons or spin–orbit coupling, but for the values that name the coupling", "program": "dft"}, "notes": ["Coordinates of k are in the reciprocal axes of the conventional cell."], "values": {"band_gap_eV": 6.33, "gap_type": "indirect", "valence_top_at": "zone-boundary point k = (0, 0.5, 0)", "conduction_bottom_at": "zone-boundary point k = (0.5, 0, 0)", "least_direct_gap_eV": 6.44, "least_direct_gap_at": "zone-boundary point k = (0.5, 0, 0)", "band_gap_with_spin_orbit_eV": 6.33}, "structure": {"cell": {"a": 7.896, "b": 4.956, "c": 13.375, "beta": 112}, "sites": [["Li", "4e", 0.0069, 0.0561, 0.3222], ["Li", "4e", 0.3821, 0.5722, 0.2481], ["H", "4e", 0.2189, 0.0452, 0.5167], ["H", "4e", 0.2902, 0.4026, 0.4081], ["H", "4e", 0.2928, 0.6211, 0.9419], ["H", "4e", 0.483, 0.4889, 0.4187], ["P", "4e", 0.1831, 0.0499, 0.1503], ["O", "4e", 0.0664, 0.5719, 0.7056], ["O", "4e", 0.0958, 0.5482, 0.523], ["O", "4e", 0.1871, 0.1434, 0.6514], ["O", "4e", 0.2388, 0.0514, 0.4491], ["O", "4e", 0.3581, 0.5535, 0.3944], ["O", "4e", 0.3718, 0.5767, 0.6831]], "relaxed_in": "r²SCAN", "starting_structure": "a calculated one from the Materials Project"}, "ground_state": {"method": "r²SCAN", "program": "dft", "energy_above_hull_meV_per_atom": 62, "band_gap_eV": 4.63, "magnetic_order": "none"}, "notes_on_the_results": {"notes": ["Spin–orbit coupling doesn't change the gap in r²SCAN on this structure, and so is taken not to change HSE06's."], "on_the_method": {"known_error": "In our tests on 19 crystals other than halides to which it gave over 6 eV, HSE06 missed the measured gap, mostly an edge of absorption, by 0.65 eV on average, and was usually too narrow."}}, "run_times": {"this_property": ["HSE06 single point with band energies (52 atoms, 12 k-points, bands at 8 k-points): 48 s on 16 vCPUs (AMD EPYC).", "r²SCAN+SOC single point with band energies (52 atoms, 18 k-points, with a search for the band edges over many further k-points): 34 s on 16 vCPUs (AMD EPYC).", "Together these used 22 vCPU-minutes.", "Of these, the runs added for a study of the band edges with spin–orbit coupling (methods run: r²SCAN+SOC) used 9.1 vCPU-minutes.", "A calculation may also rest on runs that weren't added for it."]}}